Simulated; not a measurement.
{"formula": "Ca2RhGa12", "space_group": "P4/mmm", "property": "relaxed structure and formation energy", "method": {"name": "r²SCAN", "program": "dft", "known_error": "On alloys and other crystals with few anions or none in our tests, it missed measured formation enthalpies by 0.05 eV per atom and volumes by 1.5% on average. Its competing phases and elements may have used any of our builds. Put on one zero, their energies agreed within 0.13 meV per atom in nine of ten, but about one magnetic run in fifty ended in another state."}, "notes": ["The hull is built from a list of measured and predicted phases of these elements, in the same method. Most of those were relaxed by a learned potential and then loosely by DFT, which in a few left the potential's cell as it was.", "In our tests the cohesive energies of 22 transition metals missed by 0.4 eV per atom on average, and a compound carries its elements' errors in proportion.", "The states at the Fermi level are averaged over about 0.1 eV.", "A label such as Ga1 counts that element's sites, in the structure's order.", "The formation energy is relative to fcc Ca, fcc Rh and α-Ga.", "Our list of phases has no other structure of this formula, so none was compared."], "values": {"formation_energy_eV_per_atom": -0.391, "energy_above_hull_meV_per_atom": 15, "cohesive_energy_eV_per_atom": 3.3, "band_gap_eV": 0.0, "states_at_fermi_level_per_eV_per_atom": 0.29, "unenhanced_sommerfeld_coefficient_mJ_per_K2_per_mol_of_atoms": 0.69, "density_g_per_cm3": 5.91, "volume_Å3_per_atom": 19.12, "magnetic_order": "none", "dimensions_of_bonding": 3, "is_polar": false, "nearest_neighbours_Å": {"Ga–Ga": 2.44, "Rh–Ga": 2.53, "Ca–Ga": 3.16}, "neighbours": {"Ca": "16 Ga at 3.16 to 3.53 Å", "Rh": "8 Ga at 2.53 Å [cube]", "Ga1": "5 Ga (1 at 2.44 and 4 at 2.62 Å) and 4 Ca at 3.16 Å", "Ga2": "5 Ga (1 at 2.44 and 4 at 2.55 Å) and 4 Ca at 3.30 Å", "Ga3": "2 Rh at 2.53 Å, 7 Ga (2 at 2.62, 1 at 2.79 and 4 at 2.99 Å) and 2 Ca at 3.33 Å", "Ga4": "7 Ga (1 at 2.46, 2 at 2.55 and 4 at 2.99 Å) and 2 Ca at 3.53 Å"}, "shortest_distances_of_other_pairs_Å": {"Ca–Rh": 3.97}, "lowest_mixture_of_other_formulas": [{"formula": "CaGa4", "space_group": "I4/mmm", "share_of_atoms": 0.603, "formation_energy_eV_per_atom": -0.422, "structure_is_from": "the Materials Project"}, {"formula": "Rh4Ga21", "space_group": "Cmce", "share_of_atoms": 0.256, "formation_energy_eV_per_atom": -0.308, "structure_is_from": "the Materials Project"}, {"formula": "CaRh2Ga8", "space_group": "Pbam", "share_of_atoms": 0.141, "formation_energy_eV_per_atom": -0.516, "structure_is_by_analogy": true}], "energy_above_that_mixture_meV_per_atom": 15}, "structure": {"cell": {"a": 4.224, "c": 16.067}, "sites": [["Ca", "2g", 0, 0, 0.2471], ["Rh", "1a", 0, 0, 0], ["Ga", "2h", 0.5, 0.5, 0.1832], ["Ga", "2h", 0.5, 0.5, 0.3348], ["Ga", "4i", 0, 0.5, 0.0867], ["Ga", "4i", 0, 0.5, 0.4234]], "relaxed_in": "r²SCAN", "before_relaxation": {"source": "a calculated one from the Alexandria database", "space_group": "P4/nbm", "origin_choice": 2, "cell": {"a": 6.03, "c": 16.128}, "sites": [["Ca", "4h", 0.75, 0.25, 0.2491], ["Rh", "2c", 0.75, 0.25, 0], ["Ga", "4g", 0.25, 0.25, 0.1884], ["Ga", "4g", 0.25, 0.25, 0.3421], ["Ga", "8m", 0.0001, 0.9999, 0.0875], ["Ga", "8m", 0.0704, 0.9296, 0.5702]]}}, "notes_on_the_results": {"notes": ["DFT reaches this structure both by itself and after a learned potential has taken the relaxation's first steps. No distortion of lower symmetry was looked for, except any that an order of spins or orbitals brings, so the crystal may be unstable against one.", "The crystal's relaxation began in space group P4/nbm with 30 atoms in the primitive cell, and ended within 0.03 Å of the higher symmetry of space group P4/mmm.", "No moments survive from a start with parallel spins."]}, "run_times": {"relaxation_and_ground_state": ["The learned potential PET-MAD, first guess at the structure, which DFT may not use (30 atoms): 18 s on 4 vCPUs (AMD EPYC).", "r²SCAN single point, 7 runs: from 13 s (15 atoms, 32 k-points, spin-polarised) to 36 s (15 atoms, 288 k-points) on 4 vCPUs (Intel Xeon), summing to 3.1 min.", "r²SCAN single point (30 atoms, 72 k-points, spin-polarised, light settings): 16 s on 16 vCPUs (Intel Xeon).", "r²SCAN relaxation, 6 runs: from 19 s (15 atoms, 243 k-points, 4 steps) to 43 s (30 atoms, 144 k-points, 4 steps) on 16 vCPUs (Intel Xeon), summing to 3.1 min.", "r²SCAN single point with band energies (15 atoms, 243 k-points, bands at 102 k-points): 22 s on 16 vCPUs (Intel Xeon).", "Together these used 74 vCPU-minutes."]}}